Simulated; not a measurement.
{"material": "amorphous Ta₂Zr₂O₉ on GaN", "family": "amorphous insulators on GaN and silicon carbide", "design": {"channel": "GaN", "host": "Zr", "guest": "Ta", "share": 0.5, "nitrogen": 0}, "what": "one cell of amorphous Ta₂Zr₂O₉", "formula": "Ta16Zr16O72", "method": "Quenched from the melt with the learned potential PET-MAD, which also gave the vibrations, and relaxed with its cell in r²SCAN (our DFT code). The gap with vibrations is from one snapshot, so its difference from the gap at rest is noisy. A gap is at Γ. It passes over one filled level for every 20 anions, and up to as many empty ones that are spread over fewer than ten atoms. The optical permittivity is from r²SCAN in VASP.", "check_against_measurements": {"summary": "Barriers for holes were compared with 18 photoemission values from three groups, mostly of simple oxides on GaN. A change of insulator within one group's values was 0.63 eV off, against 1.03 eV for predicting no change, but among the metal oxides alone it was hardly better than predicting no change. Barriers for electrons failed the same check (1.6 eV off, no better than no change), and oxynitrides, the interface's own dipole and the other properties are unchecked.", "properties": {"barrier for holes": {"bar": "missed, with an error in a change of 0.63 eV, where 0.5 was allowed and predicting no change gives 1.03", "least_change_taken_as_resolved": "0.65 eV"}}, "failed": {"barrier for electrons": "an error in a change of 1.63 eV, against a bar of 0.50 and 1.60 for predicting no change"}}, "known_limit": "Against 12 measured cases on GaN and SiC, ten of this method's conduction edges were within about 0.8 eV, as often high as low. MgO's was about 3 eV too low, and that of an oxide of Al and Ti 1.5 eV too high. So a change in the barrier for electrons between insulators was no better than predicting none.", "caveats": ["By our own rule, a cell is partly crystallised if its cations' strongest Bragg peak is over half a perfect crystal's. Glassy ones have 0.15 to 0.4 of it, and some lie between.", "The hybrid's gaps of these glasses can miss those of real films by about 2 eV either way. Silica's is 9.9 eV against a measured 8.9 (Afanas'ev and Stesmans, 2000), and MgO's barriers on GaN are 2.3 eV for holes and 0.1 for electrons, against a measured 1.2 and 2.8 (Supardan and colleagues, 2019)."], "quench_ps": 13.8, "partly_crystallised": false, "density_g_cm3": 6.383, "optical_permittivity_zz": 4.323, "gap_ev": {"r2scan": 4.218, "hse06": 5.298, "dielectric_dependent_pbe0": 5.892, "dielectric_dependent_pbe0_with_vibrations": 5.636}, "cations": {"Ta": {"anions_around": 6.0, "median_bond_angstrom": 1.988}, "Zr": {"anions_around": 6.25, "median_bond_angstrom": 2.123}}, "largest_force_left_ev_angstrom": 0.044, "structure_from_learned_potential": {"lattice_angstrom": [[11.268, 0.0, 0.0], [0.0, 11.268, 0.0], [0.0, 0.0, 11.268]], "sites_fractional": [["O", 0.1481, 0.4943, 0.5641], ["O", 0.6293, 0.0937, 0.3221], ["Zr", 0.4605, 0.7574, 0.4843], ["O", 0.7343, 0.3284, 0.9167], ["Ta", 0.1279, 0.7971, 0.5543], ["O", 0.7668, 0.9733, 0.1403], ["O", 0.6427, 0.6854, 0.432], ["O", 0.0525, 0.6027, 0.1164], ["O", 0.9175, 0.7779, 0.5702], ["O", 0.9364, 0.9177, 0.7621], ["O", 0.6063, 0.3609, 0.1131], ["O", 0.7095, 0.8557, 0.594], ["Zr", 0.4671, 0.0461, 0.3765], ["O", 0.0027, 0.035, 0.9783], ["O", 0.9669, 0.0864, 0.2048], ["Zr", 0.921, 0.8995, 0.0758], ["Ta", 0.9621, 0.6439, 0.9785], ["O", 0.483, 0.7888, 0.7252], ["Zr", 0.4936, 0.5887, 0.7604], ["O", 0.0004, 0.25, 0.8974], ["Zr", 0.423, 0.77, 0.1826], ["O", 0.3338, 0.1646, 0.7222], ["Ta", 0.8307, 0.8054, 0.7231], ["Ta", 0.3668, 0.499, 0.306], ["O", 0.0284, 0.8055, 0.946], ["Zr", 0.1396, 0.6885, 0.2466], ["O", 0.1958, 0.2681, 0.3079], ["O", 0.1784, 0.3087, 0.0584], ["O", 0.7943, 0.2177, 0.3972], ["O", 0.5817, 0.6767, 0.1816], ["O", 0.145, 0.9872, 0.4452], ["O", 0.1201, 0.5619, 0.9047], ["O", 0.9245, 0.2426, 0.6136], ["Ta", 0.3028, 0.2196, 0.1869], ["O", 0.1767, 0.1053, 0.1299], ["O", 0.6755, 0.5974, 0.6822], ["Zr", 0.4898, 0.2375, 0.6359], ["Ta", 0.5862, 0.9364, 0.6894], ["O", 0.5156, 0.2304, 0.8298], ["O", 0.9636, 0.4424, 0.7388], ["O", 0.3008, 0.6196, 0.1417], ["Ta", 0.6901, 0.5994, 0.2789], ["Ta", 0.8002, 0.0775, 0.2633], ["O", 0.848, 0.7354, 0.0548], ["Ta", 0.3839, 0.122, 0.8794], ["O", 0.8686, 0.6643, 0.8111], ["O", 0.5427, 0.4779, 0.3259], ["Ta", 0.85, 0.3341, 0.4962], ["O", 0.0991, 0.6932, 0.6793], ["O", 0.6043, 0.0975, 0.6602], ["O", 0.9865, 0.3902, 0.4178], ["O", 0.3998, 0.2013, 0.0301], ["Zr", 0.5359, 0.3613, 0.9507], ["Zr", 0.2408, 0.4829, 0.0275], ["O", 0.2852, 0.7733, 0.5248], ["O", 0.4749, 0.6048, 0.5695], ["O", 0.1852, 0.5205, 0.3187], ["O", 0.0979, 0.1177, 0.7347], ["O", 0.3104, 0.5789, 0.7401], ["Zr", 0.1049, 0.9448, 0.8393], ["O", 0.3216, 0.0576, 0.2713], ["O", 0.0754, 0.7374, 0.405], ["O", 0.0321, 0.8516, 0.2012], ["Zr", 0.2118, 0.0941, 0.5868], ["Ta", 0.0408, 0.2804, 0.7378], ["O", 0.9439, 0.3091, 0.1135], ["O", 0.4759, 0.9843, 0.8349], ["O", 0.3383, 0.4085, 0.4387], ["O", 0.1819, 0.3669, 0.7647], ["O", 0.2431, 0.8203, 0.8593], ["Zr", 0.1481, 0.9818, 0.2671], ["O", 0.8681, 0.4986, 0.9663], ["Ta", 0.044, 0.1928, 0.0518], ["Ta", 0.1563, 0.3859, 0.4382], ["O", 0.4792, 0.8704, 0.3215], ["Ta", 0.1567, 0.5361, 0.7311], ["O", 0.3769, 0.4436, 0.9329], ["Ta", 0.401, 0.8239, 0.8864], ["O", 0.2492, 0.833, 0.2334], ["O", 0.823, 0.6982, 0.2971], ["O", 0.6117, 0.5058, 0.876], ["Zr", 0.8015, 0.8008, 0.4396], ["O", 0.4214, 0.8798, 0.0438], ["O", 0.3901, 0.6623, 0.3428], ["Zr", 0.6184, 0.2921, 0.302], ["O", 0.5056, 0.4124, 0.6772], ["O", 0.3801, 0.1337, 0.5117], ["O", 0.7737, 0.4947, 0.1778], ["O", 0.1473, 0.2563, 0.5528], ["O", 0.3489, 0.397, 0.1709], ["O", 0.8331, 0.961, 0.3822], ["O", 0.4981, 0.9296, 0.5365], ["Ta", 0.7885, 0.3664, 0.0711], ["O", 0.1659, 0.9281, 0.6622], ["O", 0.7456, 0.4592, 0.4082], ["Zr", 0.7832, 0.4868, 0.7896], ["O", 0.7514, 0.3948, 0.6287], ["O", 0.7014, 0.8809, 0.8076], ["O", 0.5761, 0.3011, 0.4849], ["O", 0.4547, 0.226, 0.2779], ["O", 0.4479, 0.6729, 0.9216], ["O", 0.2406, 0.0487, 0.91], ["Zr", 0.6092, 0.4859, 0.5364], ["O", 0.7543, 0.2274, 0.1806]]}, "structure_after_r2scan": {"lattice_angstrom": [[11.073, -0.164, 0.215], [-0.164, 11.151, 0.225], [0.215, 0.225, 11.614]], "sites_fractional": [["O", 0.1388, 0.4874, 0.5528], ["O", 0.619, 0.1006, 0.3136], ["Zr", 0.4572, 0.7582, 0.5056], ["O", 0.7295, 0.3313, 0.9109], ["Ta", 0.1219, 0.7978, 0.5522], ["O", 0.7912, 0.9766, 0.1417], ["O", 0.636, 0.6762, 0.4398], ["O", 0.092, 0.6046, 0.1004], ["O", 0.9259, 0.8112, 0.567], ["O", 0.9467, 0.8979, 0.7684], ["O", 0.6036, 0.3617, 0.095], ["O", 0.7013, 0.8497, 0.6034], ["Zr", 0.4498, 0.0629, 0.3539], ["O", 0.0026, 0.0308, 0.9771], ["O", 0.973, 0.062, 0.2785], ["Zr", 0.9249, 0.8857, 0.0733], ["Ta", 0.9848, 0.6409, 0.9702], ["O", 0.505, 0.7761, 0.8093], ["Zr", 0.4497, 0.5965, 0.7985], ["O", 0.9792, 0.2374, 0.8612], ["Zr", 0.4386, 0.7702, 0.2219], ["O", 0.3401, 0.1344, 0.7045], ["Ta", 0.8296, 0.7908, 0.7212], ["Ta", 0.3746, 0.4927, 0.3056], ["O", 0.0527, 0.8005, 0.9398], ["Zr", 0.1442, 0.6909, 0.2511], ["O", 0.1855, 0.2706, 0.2959], ["O", 0.1846, 0.3292, 0.044], ["O", 0.8044, 0.2256, 0.3637], ["O", 0.5981, 0.6798, 0.2032], ["O", 0.1636, 0.9753, 0.4474], ["O", 0.1181, 0.5447, 0.8916], ["O", 0.8945, 0.2339, 0.6049], ["Ta", 0.2867, 0.2343, 0.1729], ["O", 0.1533, 0.1164, 0.1253], ["O", 0.7562, 0.6246, 0.6643], ["Zr", 0.5005, 0.2353, 0.6175], ["Ta", 0.5907, 0.9372, 0.7084], ["O", 0.4954, 0.239, 0.8095], ["O", 0.9619, 0.4386, 0.7274], ["O", 0.323, 0.6279, 0.1673], ["Ta", 0.7032, 0.5871, 0.2897], ["Ta", 0.8056, 0.0746, 0.2707], ["O", 0.8676, 0.7154, 0.064], ["Ta", 0.3684, 0.1222, 0.8684], ["O", 0.8832, 0.6624, 0.828], ["O", 0.5473, 0.4639, 0.3121], ["Ta", 0.8095, 0.3231, 0.4939], ["O", 0.0828, 0.6802, 0.6689], ["O", 0.6162, 0.0949, 0.6607], ["O", 0.9655, 0.3846, 0.4278], ["O", 0.399, 0.2042, 0.0113], ["Zr", 0.5364, 0.3515, 0.9379], ["Zr", 0.2524, 0.5161, 0.0321], ["O", 0.2794, 0.7507, 0.529], ["O", 0.5084, 0.6441, 0.6302], ["O", 0.1795, 0.5188, 0.3167], ["O", 0.0802, 0.1028, 0.7088], ["O", 0.2974, 0.5696, 0.7225], ["Zr", 0.0971, 0.9625, 0.833], ["O", 0.3135, 0.0633, 0.2436], ["O", 0.0758, 0.7434, 0.4036], ["O", 0.0456, 0.8499, 0.1887], ["Zr", 0.217, 0.0845, 0.5795], ["Ta", 0.0268, 0.2655, 0.7062], ["O", 0.9429, 0.281, 0.0785], ["O", 0.4895, 0.9933, 0.8518], ["O", 0.3271, 0.3958, 0.4292], ["O", 0.1723, 0.3512, 0.7359], ["O", 0.2747, 0.9432, 0.9011], ["Zr", 0.141, 0.9846, 0.2706], ["O", 0.8733, 0.4927, 0.9729], ["Ta", 0.0682, 0.2027, 0.0001], ["Ta", 0.1359, 0.3848, 0.4303], ["O", 0.4772, 0.8796, 0.3555], ["Ta", 0.1383, 0.5211, 0.7173], ["O", 0.3909, 0.4608, 0.9264], ["Ta", 0.4035, 0.8385, 0.9267], ["O", 0.2596, 0.8323, 0.2489], ["O", 0.8329, 0.6941, 0.3096], ["O", 0.6049, 0.5057, 0.8342], ["Zr", 0.7954, 0.7912, 0.4516], ["O", 0.4654, 0.8605, 0.0685], ["O", 0.4048, 0.6469, 0.3675], ["Zr", 0.6222, 0.2896, 0.2781], ["O", 0.4924, 0.4092, 0.6337], ["O", 0.3897, 0.1367, 0.4964], ["O", 0.7699, 0.4599, 0.1993], ["O", 0.1359, 0.2424, 0.5385], ["O", 0.3443, 0.4097, 0.1605], ["O", 0.7751, 0.9462, 0.3822], ["O", 0.4665, 0.9022, 0.6061], ["Ta", 0.7895, 0.358, 0.0624], ["O", 0.1777, 0.9161, 0.6661], ["O", 0.7488, 0.4819, 0.4322], ["Zr", 0.798, 0.489, 0.7926], ["O", 0.7398, 0.3945, 0.6456], ["O", 0.7167, 0.875, 0.8108], ["O", 0.6222, 0.2825, 0.4775], ["O", 0.4462, 0.2362, 0.2603], ["O", 0.3332, 0.6815, 0.9371], ["O", 0.1985, 0.1463, 0.8914], ["Zr", 0.6303, 0.5207, 0.5731], ["O", 0.7454, 0.2123, 0.1617]]}, "run_times": ["r²SCAN and HSE06 on the channel's crystal in our DFT code (4 atoms): 11 s on 16 vCPUs (Intel Xeon).", "melt, quench and vibrations of the glass with PET-MAD, 6 runs (104 atoms): 978 to 2,252 s each on 4 vCPUs (AMD EPYC, Intel Xeon).", "r²SCAN relaxation of the glass in our DFT code, 6 runs (104 atoms): 138 to 628 s each on 16 vCPUs (AMD EPYC, Intel Xeon).", "levels of the glass in our DFT code, once with HSE06 and twice with dielectric-dependent PBE0, 6 runs (104 atoms): 210 to 450 s each on 16 vCPUs (AMD EPYC).", "melt and quench of the insulator on the channel with PET-MAD, 10 runs (281 atoms): 1,207 to 1,515 s each on 16 vCPUs (AMD EPYC).", "r²SCAN relaxation of the stack in our DFT code, 10 runs (371 atoms): 382 to 901 s each on 16 vCPUs (AMD EPYC, Intel Xeon)."]}